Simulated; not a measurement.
{"formula": "La2Rh4PtSn3", "space_group": "P-4m2", "property": "Bader charges", "method": {"name": "r²SCAN, with Bader's analysis of the density", "program": "our DFT code", "known_error": "In our tests on over 100 crystals, our DFT code's and VASP's mean charges of an element differed by 0.01 e in the median, and by about 0.3 e at most, in perchlorates, where our DFT code's match a calculation with all the electrons."}, "notes": ["Sites are numbered by element in the order of the structure's list, and are given only where an element's atoms differ by 0.05 e or more.", "A Bader charge is not an oxidation state: in a salt it's usually smaller, and in an alloy it also counts how the atoms share the space.", "Our own script averages the atoms' charges, and gives any maximum of the density on a bond between two like atoms of a non-metal or metalloid to those atoms.", "Electrons between the atoms, as in an electride, count as an atom's unless the density has a maximum there.", "The values leave out spin–orbit coupling."], "values": {"mean_charges_e": {"La": 1.62, "Rh": -0.82, "Pt": -0.85, "Sn": 0.29}, "charges_of_unlike_sites_e": {"Rh1": -0.75, "Rh2": -0.74, "Rh3": -0.89, "Sn1": 0.41, "Sn2": 0.23}, "mean_basin_volumes_Å3": {"La": 22.0, "Rh": 21.2, "Pt": 22.4, "Sn": 20.1}}, "structure": {"cell": {"a": 4.341, "c": 11.225}, "sites": [["La", "2g", 0, 0.5, 0.2644], ["Rh", "1a", 0, 0, 0], ["Rh", "1b", 0.5, 0.5, 0], ["Rh", "2g", 0, 0.5, 0.6424], ["Pt", "1c", 0.5, 0.5, 0.5], ["Sn", "1d", 0, 0, 0.5], ["Sn", "2g", 0, 0.5, 0.8732]], "relaxed_in": "r²SCAN", "starting_structure": "a calculated one from the Alexandria database"}, "ground_state": {"method": "r²SCAN", "program": "our DFT code", "energy_above_hull_meV_per_atom": 98, "magnetic_order": "none"}, "run_times": {"this_property": ["Our DFT code, r²SCAN single point with Bader charges (10 atoms, 384 k-points): 68 s on 4 vCPUs (Intel Xeon)."]}}